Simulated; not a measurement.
{"series": "Hyperfine couplings: oxygen vacancies in amorphous In–Ga–Zn oxide (In:Ga:Zn = 4:2:3)", "what_changes": "the site", "about": "These values are gathered from the members' own records, and the series may have further members that aren't given here. A pair of members is compared in the methods that have both. The methods disagree on it if two put it in opposite orders, each by more than any stated margin, and it's otherwise too close to tell if one is within that margin. Signs are counted likewise. A percentage is null where the mean size is within the margin. Agreement between methods doesn't show that they're right.", "quantities": [{"quantity": "the standard deviation of the whole ESR pattern at charge +1, in mT", "methods_and_checks": ["Plane-wave PAW DFT in VASP 6.6.1, with the potentials In_d, Ga_d_GW, Zn, O and H, at 450 eV, in a periodic amorphous cell of about 72 metal atoms, made self-consistent at the one k-point (¼, ¼, ¼). Each run begins with a rough one in PBEsol, which in a charged cell gives a BRMIX warning, as it starts from neutral atoms. Every run is a single point at a structure that r²SCAN relaxed in our DFT code, in a cell that a learned potential had quenched. A defect's structure is a minimum from a search about one site. It needn't be the lowest there, nor its charge the stable one. The cell has one defect for about 100 O, and a uniform background cancels any charge. Its O are matched to the perfect film's by the least movement, which also names any vacant site, and a distance from the defect is from the nearest of that site and its H. r²SCAN and LAK are meta-GGAs, and HSE06 is a screened hybrid. A hyperfine coupling, as ESR or ENDOR sees it, is between the cell's one unpaired electron and a nucleus, with the atoms at rest, scalar relativity and no spin–orbit coupling. It has an isotropic (Fermi contact) part and a dipolar one, and its principal values include both. The core's polarisation is included for O, and left out for the metals. The nuclear g-factors are 5.586 for ¹H, −0.758 for ¹⁷O, 1.231 for ¹¹⁵In, 1.344 for ⁶⁹Ga and 0.350 for ⁶⁷Zn, from PySCF's table. An atom's spin is that within its own sphere, so the atoms' spins add up to less than one, and H's small sphere holds only about 37% of a neutral H atom's. The spread is the share of the atoms over which the spin lies, by the participation ratio of their spins' sizes. The pattern's standard deviation is that in field of all the ESR lines together, resolved splittings included, from the couplings of all the cell's In, Ga and H, taken as those isotopes, over all directions, at a g of 2 and in a much greater field. It isn't one line's width, and where one nucleus gives most of it, ESR may see separate lines. In, Ga and Zn count as bonded to O within 2.65, 2.35 and 2.5 Å, and to H within 2.45, 2.2 and 2.25, and H to O within 1.3. Such a form is almost never the stable one, and many sites have none. Of about 2,100, 99% lay over the mean of the two neighbouring charges in HSE06, and a neutral H atom by 1.7 to 3.2 eV. In eight small radicals in r²SCAN, each element's largest principal values were on average within 3% of those of PySCF with all electrons. In another, whose spin lies in a p orbital of O, r²SCAN's isotropic part there was 50% too large, and HSE06's 4%. At a Zn with spin in its d shell, the core's term that is left out can exceed the isotropic coupling. In six defects' cells in r²SCAN, four k-points moved the largest isotropic coupling by at most 3%, though in three the gap closed, so a larger cell, which wasn't tried, might not hold the electron so. LAK's and HSE06's values are at r²SCAN's structure, and would differ at their own. No second code has repeated a film. Against the largest principal values at ten nuclei, of interstitial Zn in ZnSe, H in CaF₂, muonium in MgO and the radicals ZnH, GaO and InO, HSE06's median miss was 5%, with eight within 30%, which passes our bars of 15% and three quarters. r²SCAN's was 5%, and LAK's 6%. But the only Ga and In among them, in GaO and InO, were 46 and 68% too small in HSE06, 30 and 44% in r²SCAN, and 10 and 12% in LAK. We found no measured coupling of a vacancy, or in a film."], "members": [{"member": "cell 1, site 120", "r²SCAN": 88.5, "LAK": 93.0, "HSE06": 90.3}, {"member": "cell 1, site 167", "r²SCAN": 126.2, "LAK": 112.7, "HSE06": 135.1}, {"member": "cell 1, site 87", "r²SCAN": 285.0, "LAK": 280.8, "HSE06": 306.1}, {"member": "cell 2, site 107", "r²SCAN": 51.8, "LAK": 52.7, "HSE06": 52.5}, {"member": "cell 2, site 113", "note": "Its form is shallow in r²SCAN, and may ionise in a larger cell.", "r²SCAN": 232.5, "LAK": 234.1, "HSE06": 250.2}, {"member": "cell 2, site 73", "r²SCAN": 278.5, "LAK": 279.3, "HSE06": 293.9}, {"member": "cell 2, site 78", "note": "Its form is shallow in r²SCAN, and may ionise in a larger cell.", "r²SCAN": 157.5, "LAK": 144.0, "HSE06": 173.4}, {"member": "cell 3, site 123", "note": "Its form is shallow in r²SCAN, and may ionise in a larger cell.", "r²SCAN": 379.9, "LAK": 409.7, "HSE06": 430.1}, {"member": "cell 3, site 147", "note": "Its form is shallow in r²SCAN, and may ionise in a larger cell.", "r²SCAN": 75.5, "LAK": 74.4, "HSE06": 76.6}, {"member": "cell 4, site 80", "note": "Its form is shallow in r²SCAN, and may ionise in a larger cell. Its form lies over another that a wider search found at its site.", "r²SCAN": 270.4, "LAK": 277.8, "HSE06": 304.3}, {"member": "cell 4, site 80, from a later search", "note": "Its form is shallow in r²SCAN, and may ionise in a larger cell.", "r²SCAN": 250.1, "LAK": 252.6, "HSE06": 283.3}, {"member": "cell 5, site 151", "note": "Its form is shallow in r²SCAN, and may ionise in a larger cell.", "r²SCAN": 349.7, "LAK": 349.6, "HSE06": 381.0}, {"member": "cell 5, site 72", "note": "Its form is shallow in r²SCAN, and may ionise in a larger cell.", "r²SCAN": 223.7, "LAK": 216.6, "HSE06": 238.4}, {"member": "cell 6, site 136", "r²SCAN": 82.8, "LAK": 81.4, "HSE06": 90.2}, {"member": "cell 6, site 152", "r²SCAN": 71.6, "LAK": 74.3, "HSE06": 74.4}, {"member": "cell 6, site 86", "note": "Its form is shallow in r²SCAN, and may ionise in a larger cell. Its form lies over another that a wider search found at its site.", "r²SCAN": 113.9, "LAK": 118.7, "HSE06": 117.6}, {"member": "cell 6, site 86, from a later search", "note": "Its form is shallow in r²SCAN, and may ionise in a larger cell.", "r²SCAN": 103.8, "LAK": 107.7, "HSE06": 107.5}, {"member": "cell 6, site 97", "r²SCAN": 567.7, "LAK": 578.9, "HSE06": 618.8}], "agreement": {"margin": 1.0, "all methods": {"on_each_member's_sign": {"agree": 18, "disagree": 0}, "on_each_pair's_order": {"agree": 149, "disagree": 2, "too_close_to_tell": 2}}, "LAK against r²SCAN": {"on_each_member's_sign": {"agree": 18, "disagree": 0}, "on_each_pair's_order": {"agree": 151, "disagree": 1, "too_close_to_tell": 1}, "mean_difference": 1.62, "mean_absolute_difference_as_percent_of_the_mean_size": 3.0, "mean_absolute_difference_in_changes_between_members_as_percent_of_their_mean_size": 6.5}, "HSE06 against r²SCAN": {"on_each_member's_sign": {"agree": 18, "disagree": 0}, "on_each_pair's_order": {"agree": 151, "disagree": 1, "too_close_to_tell": 1}, "mean_difference": 17.5, "mean_absolute_difference_as_percent_of_the_mean_size": 8.5, "mean_absolute_difference_in_changes_between_members_as_percent_of_their_mean_size": 12.1}}}, {"quantity": "⁶⁹Ga's isotropic coupling at the metal with the most spin at charge +1, in MHz", "methods_and_checks": ["Plane-wave PAW DFT in VASP 6.6.1, with the potentials In_d, Ga_d_GW, Zn, O and H, at 450 eV, in a periodic amorphous cell of about 72 metal atoms, made self-consistent at the one k-point (¼, ¼, ¼). Each run begins with a rough one in PBEsol, which in a charged cell gives a BRMIX warning, as it starts from neutral atoms. Every run is a single point at a structure that r²SCAN relaxed in our DFT code, in a cell that a learned potential had quenched. A defect's structure is a minimum from a search about one site. It needn't be the lowest there, nor its charge the stable one. The cell has one defect for about 100 O, and a uniform background cancels any charge. Its O are matched to the perfect film's by the least movement, which also names any vacant site, and a distance from the defect is from the nearest of that site and its H. r²SCAN and LAK are meta-GGAs, and HSE06 is a screened hybrid. A hyperfine coupling, as ESR or ENDOR sees it, is between the cell's one unpaired electron and a nucleus, with the atoms at rest, scalar relativity and no spin–orbit coupling. It has an isotropic (Fermi contact) part and a dipolar one, and its principal values include both. The core's polarisation is included for O, and left out for the metals. The nuclear g-factors are 5.586 for ¹H, −0.758 for ¹⁷O, 1.231 for ¹¹⁵In, 1.344 for ⁶⁹Ga and 0.350 for ⁶⁷Zn, from PySCF's table. An atom's spin is that within its own sphere, so the atoms' spins add up to less than one, and H's small sphere holds only about 37% of a neutral H atom's. The spread is the share of the atoms over which the spin lies, by the participation ratio of their spins' sizes. The pattern's standard deviation is that in field of all the ESR lines together, resolved splittings included, from the couplings of all the cell's In, Ga and H, taken as those isotopes, over all directions, at a g of 2 and in a much greater field. It isn't one line's width, and where one nucleus gives most of it, ESR may see separate lines. In, Ga and Zn count as bonded to O within 2.65, 2.35 and 2.5 Å, and to H within 2.45, 2.2 and 2.25, and H to O within 1.3. Such a form is almost never the stable one, and many sites have none. Of about 2,100, 99% lay over the mean of the two neighbouring charges in HSE06, and a neutral H atom by 1.7 to 3.2 eV. In eight small radicals in r²SCAN, each element's largest principal values were on average within 3% of those of PySCF with all electrons. In another, whose spin lies in a p orbital of O, r²SCAN's isotropic part there was 50% too large, and HSE06's 4%. At a Zn with spin in its d shell, the core's term that is left out can exceed the isotropic coupling. In six defects' cells in r²SCAN, four k-points moved the largest isotropic coupling by at most 3%, though in three the gap closed, so a larger cell, which wasn't tried, might not hold the electron so. LAK's and HSE06's values are at r²SCAN's structure, and would differ at their own. No second code has repeated a film. Against the largest principal values at ten nuclei, of interstitial Zn in ZnSe, H in CaF₂, muonium in MgO and the radicals ZnH, GaO and InO, HSE06's median miss was 5%, with eight within 30%, which passes our bars of 15% and three quarters. r²SCAN's was 5%, and LAK's 6%. But the only Ga and In among them, in GaO and InO, were 46 and 68% too small in HSE06, 30 and 44% in r²SCAN, and 10 and 12% in LAK. We found no measured coupling of a vacancy, or in a film."], "members": [{"member": "cell 1, site 120, Ga 44 (3 O)", "r²SCAN": 2199.0, "LAK": 2317.0, "HSE06": 2243.0}, {"member": "cell 1, site 167, Ga 38 (3 O)", "r²SCAN": 577.0, "LAK": 567.0, "HSE06": 564.0}, {"member": "cell 2, site 107, Ga 42 (3 O)", "r²SCAN": 1271.0, "LAK": 1301.0, "HSE06": 1295.0}, {"member": "cell 3, site 147, Ga 41 (3 O)", "note": "Its form is shallow in r²SCAN, and may ionise in a larger cell.", "r²SCAN": 1706.0, "LAK": 1768.0, "HSE06": 1738.0}, {"member": "cell 6, site 136, Ga 44 (3 O)", "r²SCAN": 1078.0, "LAK": 1121.0, "HSE06": 1096.0}, {"member": "cell 6, site 152, Ga 45 (3 O)", "r²SCAN": 1732.0, "LAK": 1823.0, "HSE06": 1818.0}, {"member": "cell 6, site 86, Ga 47 (3 O)", "note": "Its form is shallow in r²SCAN, and may ionise in a larger cell. Its form lies over another that a wider search found at its site.", "r²SCAN": 2804.0, "LAK": 2942.0, "HSE06": 2910.0}, {"member": "cell 6, site 86, from a later search, Ga 47 (3 O)", "note": "Its form is shallow in r²SCAN, and may ionise in a larger cell.", "r²SCAN": 2462.0, "LAK": 2614.0, "HSE06": 2586.0}], "agreement": {"margin": 10.0, "all methods": {"on_each_member's_sign": {"agree": 8, "disagree": 0}, "on_each_pair's_order": {"agree": 28, "disagree": 0}}, "LAK against r²SCAN": {"on_each_member's_sign": {"agree": 8, "disagree": 0}, "on_each_pair's_order": {"agree": 28, "disagree": 0}, "mean_difference": 78.0, "mean_absolute_difference_as_percent_of_the_mean_size": 4.7, "mean_absolute_difference_in_changes_between_members_as_percent_of_their_mean_size": 7.6}, "HSE06 against r²SCAN": {"on_each_member's_sign": {"agree": 8, "disagree": 0}, "on_each_pair's_order": {"agree": 28, "disagree": 0}, "mean_difference": 52.6, "mean_absolute_difference_as_percent_of_the_mean_size": 3.2, "mean_absolute_difference_in_changes_between_members_as_percent_of_their_mean_size": 6.3}}}, {"quantity": "¹¹⁵In's isotropic coupling at the metal with the most spin at charge +1, in MHz", "methods_and_checks": ["Plane-wave PAW DFT in VASP 6.6.1, with the potentials In_d, Ga_d_GW, Zn, O and H, at 450 eV, in a periodic amorphous cell of about 72 metal atoms, made self-consistent at the one k-point (¼, ¼, ¼). Each run begins with a rough one in PBEsol, which in a charged cell gives a BRMIX warning, as it starts from neutral atoms. Every run is a single point at a structure that r²SCAN relaxed in our DFT code, in a cell that a learned potential had quenched. A defect's structure is a minimum from a search about one site. It needn't be the lowest there, nor its charge the stable one. The cell has one defect for about 100 O, and a uniform background cancels any charge. Its O are matched to the perfect film's by the least movement, which also names any vacant site, and a distance from the defect is from the nearest of that site and its H. r²SCAN and LAK are meta-GGAs, and HSE06 is a screened hybrid. A hyperfine coupling, as ESR or ENDOR sees it, is between the cell's one unpaired electron and a nucleus, with the atoms at rest, scalar relativity and no spin–orbit coupling. It has an isotropic (Fermi contact) part and a dipolar one, and its principal values include both. The core's polarisation is included for O, and left out for the metals. The nuclear g-factors are 5.586 for ¹H, −0.758 for ¹⁷O, 1.231 for ¹¹⁵In, 1.344 for ⁶⁹Ga and 0.350 for ⁶⁷Zn, from PySCF's table. An atom's spin is that within its own sphere, so the atoms' spins add up to less than one, and H's small sphere holds only about 37% of a neutral H atom's. The spread is the share of the atoms over which the spin lies, by the participation ratio of their spins' sizes. The pattern's standard deviation is that in field of all the ESR lines together, resolved splittings included, from the couplings of all the cell's In, Ga and H, taken as those isotopes, over all directions, at a g of 2 and in a much greater field. It isn't one line's width, and where one nucleus gives most of it, ESR may see separate lines. In, Ga and Zn count as bonded to O within 2.65, 2.35 and 2.5 Å, and to H within 2.45, 2.2 and 2.25, and H to O within 1.3. Such a form is almost never the stable one, and many sites have none. Of about 2,100, 99% lay over the mean of the two neighbouring charges in HSE06, and a neutral H atom by 1.7 to 3.2 eV. In eight small radicals in r²SCAN, each element's largest principal values were on average within 3% of those of PySCF with all electrons. In another, whose spin lies in a p orbital of O, r²SCAN's isotropic part there was 50% too large, and HSE06's 4%. At a Zn with spin in its d shell, the core's term that is left out can exceed the isotropic coupling. In six defects' cells in r²SCAN, four k-points moved the largest isotropic coupling by at most 3%, though in three the gap closed, so a larger cell, which wasn't tried, might not hold the electron so. LAK's and HSE06's values are at r²SCAN's structure, and would differ at their own. No second code has repeated a film. Against the largest principal values at ten nuclei, of interstitial Zn in ZnSe, H in CaF₂, muonium in MgO and the radicals ZnH, GaO and InO, HSE06's median miss was 5%, with eight within 30%, which passes our bars of 15% and three quarters. r²SCAN's was 5%, and LAK's 6%. But the only Ga and In among them, in GaO and InO, were 46 and 68% too small in HSE06, 30 and 44% in r²SCAN, and 10 and 12% in LAK. We found no measured coupling of a vacancy, or in a film."], "members": [{"member": "cell 1, site 87, In 19 (4 O)", "r²SCAN": 2762.0, "LAK": 2722.0, "HSE06": 2969.0}, {"member": "cell 2, site 113, In 14 (4 O)", "note": "Its form is shallow in r²SCAN, and may ionise in a larger cell.", "r²SCAN": 2132.0, "LAK": 2189.0, "HSE06": 2306.0}, {"member": "cell 2, site 73, In 6 (4 O)", "r²SCAN": 2462.0, "LAK": 2502.0, "HSE06": 2596.0}, {"member": "cell 2, site 78, In 20 (5 O)", "note": "Its form is shallow in r²SCAN, and may ionise in a larger cell.", "r²SCAN": 1246.0, "LAK": 1167.0, "HSE06": 1404.0}, {"member": "cell 3, site 123, In 22 (4 O)", "note": "Its form is shallow in r²SCAN, and may ionise in a larger cell.", "r²SCAN": 3645.0, "LAK": 3958.0, "HSE06": 4141.0}, {"member": "cell 4, site 80, In 28 (4 O)", "note": "Its form is shallow in r²SCAN, and may ionise in a larger cell. Its form lies over another that a wider search found at its site.", "r²SCAN": 2590.0, "LAK": 2679.0, "HSE06": 2928.0}, {"member": "cell 4, site 80, from a later search, In 28 (4 O)", "note": "Its form is shallow in r²SCAN, and may ionise in a larger cell.", "r²SCAN": 2397.0, "LAK": 2436.0, "HSE06": 2729.0}, {"member": "cell 5, site 151, In 30 (4 O)", "note": "Its form is shallow in r²SCAN, and may ionise in a larger cell.", "r²SCAN": 3223.0, "LAK": 3249.0, "HSE06": 3514.0}, {"member": "cell 5, site 72, In 1 (4 O)", "note": "Its form is shallow in r²SCAN, and may ionise in a larger cell.", "r²SCAN": 1911.0, "LAK": 1852.0, "HSE06": 2040.0}, {"member": "cell 6, site 97, In 20 (4 O)", "r²SCAN": 5529.0, "LAK": 5639.0, "HSE06": 6028.0}], "agreement": {"margin": 10.0, "all methods": {"on_each_member's_sign": {"agree": 10, "disagree": 0}, "on_each_pair's_order": {"agree": 44, "disagree": 1}}, "LAK against r²SCAN": {"on_each_member's_sign": {"agree": 10, "disagree": 0}, "on_each_pair's_order": {"agree": 45, "disagree": 0}, "mean_difference": 49.6, "mean_absolute_difference_as_percent_of_the_mean_size": 3.1, "mean_absolute_difference_in_changes_between_members_as_percent_of_their_mean_size": 9.5}, "HSE06 against r²SCAN": {"on_each_member's_sign": {"agree": 10, "disagree": 0}, "on_each_pair's_order": {"agree": 44, "disagree": 1}, "mean_difference": 276.0, "mean_absolute_difference_as_percent_of_the_mean_size": 9.9, "mean_absolute_difference_in_changes_between_members_as_percent_of_their_mean_size": 12.8}}}]}